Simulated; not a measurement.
{"formula": "In3GaAs4", "space_group": "P-43m", "property": "lattice thermal conductivity", "of": {"temperature_K": 300}, "method": {"name": "the phonons' Boltzmann equation with three-phonon, four-phonon and isotope scattering, and wave-like tunnelling between branches, on forces from r²SCAN+rVV10", "program": "The DFT code, phono3py 4.13 and FourPhonon 1.3, with our own scripts for the force constants", "known_error": "In our test of r²SCAN near 300 K on 44 crystals that are bonded in three dimensions, it lay typically 13% above single crystals' measured values and 50% above polycrystals', and one in ten was off by a factor of 2."}, "notes": ["The conductivity is the ordered model's. Scattering by disorder is left out, so the disordered alloy's may be several times lower, above all where it mixes unlike masses.", "The conductivity is a mean over directions, for the perfect lattice as it is at 0 K, whether or not that survives to this temperature.", "The force constants were fitted to the forces in 78 randomly displaced supercells, without the long-range forces of Born charges, for which the crystal's gap in r²SCAN+rVV10 is too narrow.", "The strongest bonds set the cubic forces' share, which says little of a loosely held atom.", "The carriers' medians are weighted by the heat that each mode carries, and that of the free path needn't be the product of the other two. These medians follow whichever modes still carry the heat, so more scattering can raise them.", "Branches are counted from the lowest at each wavevector.", "The phonons' mesh has 1,331 wavevectors, and a listed mode's share of the heat is that of all its equivalent wavevectors together. The modes nearest Γ also stand for the longer waves that the mesh misses, so their shares, and those of the lowest frequencies, depend on the mesh. The four-phonon rates are sampled at random, so the lifetime and share of a mode that is scattered mostly that way can be far off.", "Tunnelling between branches is in the conductivity, and is left out of the shares of the heat and of the medians. Tunnelling isn't calculated again for any figure in grains, with one isotope or without four-phonon scattering.", "The grains' walls are taken to scatter every phonon.", "Wavevectors q are in the reciprocal axes of the conventional cell."], "caution": "The crystal's structure or ground state is in some doubt; see the notes after the results.", "structure": {"cell": {"a": 5.973}, "sites": [["In", "3c", 0, 0.5, 0.5], ["Ga", "1a", 0, 0, 0], ["As", "4e", 0.2395, 0.2395, 0.2395]], "relaxed_in": "r²SCAN+rVV10", "starting_structure": "an ordered model of a disordered alloy, made by putting other elements into a structure from the Materials Project or the Crystallography Open Database and relaxing it with the learned potential PET-OMat"}, "values": {"conductivity_W_per_m_K": 18, "isotopically_pure_conductivity_W_per_m_K": 18, "conductivity_in_100_nm_grains_W_per_m_K": 6.4, "lattice_thermal_diffusivity_mm2_per_s": 12, "isochoric_heat_capacity_MJ_per_m3_K": 1.47, "heat_carriers": {"median_free_path_nm": 280, "median_speed_km_per_s": 2.2, "median_lifetime_ps": 120, "percent_of_heat_capacity_that_carries_half_the_heat": 1.1}, "frequency_below_which_heat_is_carried_cm-1": {"50%": 39, "90%": 86}, "percent_of_heat_by_frequency_cm-1": {"0 to 20": 13, "20 to 40": 37, "40 to 60": 31, "60 to 80": 7, "80 to 100": 3, "100 to 120": 3, "over 120": 5}, "percent_of_heat_by_branch": {"1": 28, "2": 27, "3": 22, "4": 3, "5": 1, "6": 3, "7 to 24": 15}, "modes_that_carry_the_most_heat": [{"branch": 3, "at": "q = (1/11, 1/11, 0)", "equivalent_wavevectors": 12, "frequency_cm-1": 32, "speed_km_per_s": 4.3, "lifetime_ps": 200, "percent_of_heat": 5.8}, {"branch": 3, "at": "q = (1/11, 0, 0)", "equivalent_wavevectors": 6, "frequency_cm-1": 21, "speed_km_per_s": 4.1, "lifetime_ps": 380, "percent_of_heat": 5.8}, {"branch": 3, "at": "q = (2/11, 1/11, 0)", "equivalent_wavevectors": 24, "frequency_cm-1": 48, "speed_km_per_s": 3.9, "lifetime_ps": 100, "percent_of_heat": 3.8}, {"branch": 1, "at": "q = (1/11, 0, 0)", "equivalent_wavevectors": 6, "frequency_cm-1": 14, "speed_km_per_s": 2.6, "lifetime_ps": 550, "percent_of_heat": 3.3}, {"branch": 2, "at": "q = (1/11, 0, 0)", "equivalent_wavevectors": 6, "frequency_cm-1": 14, "speed_km_per_s": 2.6, "lifetime_ps": 550, "percent_of_heat": 3.3}, {"branch": 1, "at": "q = (2/11, 1/11, 0)", "equivalent_wavevectors": 24, "frequency_cm-1": 24, "speed_km_per_s": 2.4, "lifetime_ps": 230, "percent_of_heat": 3.1}, {"branch": 3, "at": "q = (2/11, 0, 0)", "equivalent_wavevectors": 6, "frequency_cm-1": 41, "speed_km_per_s": 3.9, "lifetime_ps": 280, "percent_of_heat": 2.7}, {"branch": 1, "at": "q = (2/11, 1/11, 1/11)", "equivalent_wavevectors": 24, "frequency_cm-1": 26, "speed_km_per_s": 2.2, "lifetime_ps": 240, "percent_of_heat": 2.6}], "heat_capacity_weighted_anharmonic_linewidth_percent_of_frequency": 1.0, "cubic_forces_at_classical_thermal_displacements_percent_of_harmonic": 17, "four_phonon_percent_of_heat_carrying_phonons_scattering": 16, "tunnelling_percent_of_conductivity": 1}, "measured": ["Measured on Ga0.25In0.75As (alloy, F-43m): thermal conductivity 0.08 W/(cm K), or 8 W/(m K) (polycrystal, 300 K).", "Measured on Ga0.25In0.75As (alloy, F-43m): thermal conductivity 0.08 W/(cm K) (polycrystal, 300 K)."], "ground_state": {"method": "r²SCAN+rVV10", "program": "dft", "energy_above_hull_meV_per_atom": 15, "magnetic_order": "none"}, "notes_on_the_results": {"notes": ["The conductivity would be 20% higher without four-phonon scattering, and 1% lower in the relaxation-time approximation.", "Our own correction for the longest sound waves, which phono3py's mesh samples poorly, gives 11% of the conductivity.", "A separate calculation of its harmonic spectrum, by frozen waves, found no imaginary mode at its own wavevectors.", "The remaining notes are on the crystal's structure and ground state.", "In r²SCAN+rVV10, a gap as narrow as this crystal's is often half the real one, or less."]}, "run_times": {"this_property": ["Drawing of randomly displaced supercells: 1 s on 4 vCPUs (AMD EPYC).", "r²SCAN+rVV10 single point, 82 runs: from 11 s (32 atoms, 18 k-points) to 67 s (40 atoms, 48 k-points) on 16 vCPUs, summing to 32 min.", "phono3py and FourPhonon, phonon Boltzmann transport with three-phonon scattering and randomly sampled four-phonon processes, after a fit of force constants to given forces (8 atoms, 1,331 three-phonon q-points): 59 s on 16 vCPUs (Intel Xeon).", "Together these used 8.8 vCPU-hours."]}}